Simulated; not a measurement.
{"formula": "ZrNI", "space_group": "R-3m", "property": "dielectric response", "method": {"name": "r²SCAN perturbation theory for the field, and r²SCAN+rVV10 finite displacements for the vibrations, at 0 K", "program": "dft", "known_error": "In our tests against measurements, in r²SCAN, electronic permittivities over 5, in transition metals' compounds, were typically 16% too high (12 crystals), and static ones under 20 in those compounds were 13% off (10, mostly measured at room temperature)."}, "notes": ["In our tests on crystals that have gaps under 1.5 eV and no Pb or Bi, the electronic permittivity was up to 40% off.", "The indices and the reflectance, at normal incidence, hold well below the gap and above the vibrations, and the polarisability is by Clausius and Mossotti's relation. A single permittivity is a mean over directions, and the single index and the reflectance follow from the mean electronic permittivity. The principal indices are listed lowest first, and the birefringence is their spread.", "Tensors have x along a and y in the plane of a and b, and a Born tensor is that of the atom at its site's listed position, with a row for each direction of the field.", "The listed frequencies are harmonic, at Γ and transverse, with each degenerate set given once. Stability away from Γ wasn't calculated.", "The values leave out spin–orbit coupling.", "The remaining notes are on the crystal's structure and ground state.", "A real form can lie above another if it is made at high pressure or temperature. DFT can also misrank two forms, as r²SCAN puts rutile above anatase, and hcp Co above bcc.", "With spin–orbit coupling a gap in r²SCAN+rVV10 is usually too narrow, so it needn't be nearer the real one than the gap without."], "caution": "The crystal's structure or ground state is in some doubt; see the notes after the results.", "values": {"static_permittivity": 12.1, "electronic_permittivity": 6.72, "ionic_permittivity": 5.41, "refractive_index": 2.59, "principal_refractive_indices": [2.399, 2.685, 2.685], "birefringence": 0.286, "reflectance_below_the_gap": 0.197, "electronic_polarisability_Å3_per_formula_unit": 9.9, "static_permittivity_tensor": [[14.6, 0, 0], [0, 14.6, 0], [0, 0, 7.23]], "electronic_permittivity_tensor": [[7.21, 0, 0], [0, 7.21, 0], [0, 0, 5.75]], "born_charges_e": [{"site": "Zr", "mean": 4.29, "tensor": [[4.87, 0, 0], [0, 4.87, 0], [0, 0, 3.12]]}, {"site": "N", "mean": -3.3, "tensor": [[-3.88, 0, 0], [0, -3.88, 0], [0, 0, -2.16]]}, {"site": "I", "mean": -0.98, "tensor": [[-0.99, 0, 0], [0, -0.99, 0], [0, 0, -0.96]]}], "infrared_active_frequencies_cm-1": [103, 170, 438, 621], "permittivity_that_each_adds": [1.37, 0.21, 3.55, 0.29], "other_optical_frequencies_cm-1": [65, 113, 166, 285, 528, 576], "highest_polar_longitudinal_frequency_cm-1": 666}, "structure": {"cell": {"a": 3.724, "c": 31.555}, "sites": [["Zr", "6c", 0, 0, 0.207], ["N", "6c", 0, 0, 0.1392], ["I", "6c", 0, 0, 0.3899]], "relaxed_in": "r²SCAN+rVV10", "starting_structure": "a calculated one from the Materials Project"}, "ground_state": {"method": "r²SCAN+rVV10", "program": "dft", "energy_above_hull_meV_per_atom": 13, "magnetic_order": "none"}, "notes_on_the_results": {"notes": ["Of the 5.41 that the ions add to the mean permittivity, 3.55 comes from the vibration at 438 cm⁻¹ (kinetic energy 88% N and 12% Zr) and 1.37 from that at 103 cm⁻¹ (49% Zr and 45% I). The polar vibrations' mean frequency, weighted by what each adds and taken over inverse squares, is 187 cm⁻¹.", "The lowest optical vibration's kinetic energy is 97% I, and the highest one's 89% N and 11% Zr.", "The structure's symmetry forbids piezoelectricity.", "The remaining notes are on the crystal's structure and ground state.", "The crystal lies 13 meV per atom above another structure of this formula, one from the Materials Project in space group Pmmn.", "At its size, the gap in r²SCAN+rVV10 is typically 20 to 40% too narrow, by our tests, and can be under half the real one."]}, "run_times": {"this_property": ["r²SCAN+rVV10 finite-difference Γ-point phonons with their ground state (6 atoms, 128 k-points): 15 s on 16 vCPUs (Intel Xeon).", "r²SCAN DFPT permittivity and Born charges with their ground state (6 atoms, 128 k-points, further k-points of its own for the field's response): 45 s on 4 vCPUs (AMD EPYC).", "Together these used 7.0 vCPU-minutes."]}}